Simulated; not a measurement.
{"formula": "CsTl2Zn2Cl7", "space_group": "R32", "property": "electric field gradients and quadrupole couplings", "method": {"name": "r²SCAN+rVV10", "program": "dft", "known_error": "In our tests on 74 crystals, 83 quadrupole couplings of various elements lay typically 10% from the measured ones, and within 25% four times in five, though small ones can be far off."}, "notes": ["The gradients are for atoms at rest. Vzz is the tensor's principal value of largest size. A coupling is the size of eQVzz/h, for the isotope's tabulated quadrupole moment Q (Stone, IAEA, INDC(NDS)-0833, 2021). A site's number counts its element's sites in the structure's order.", "Spin–orbit coupling is left out, which can move the gradients at and beside Tl. In our tests it moved some heavy elements' by next to nothing, and Bi's in Bi₂Se₃ by over half.", "We haven't compared a gradient at Tl with measurement, so the known error doesn't cover it.", "The remaining notes are on the crystal's structure and ground state.", "Without spin–orbit coupling, the gap in r²SCAN+rVV10 of a halide of Tl or Pb is typically about 10% too narrow.", "With spin–orbit coupling a gap in r²SCAN+rVV10 is usually too narrow, so it needn't be nearer the real one than the gap without."], "values": {"sites": {"Cs": {"Vzz_1e21_V_per_m2": -9.46, "asymmetry": 0.0, "isotope": "133Cs", "quadrupole_coupling_size_MHz": 0.784, "highest_NQR_line_MHz": 0.168}, "Tl": {"Vzz_1e21_V_per_m2": -12.9, "asymmetry": 0.0}, "Zn": {"Vzz_1e21_V_per_m2": 6.47, "asymmetry": 0.0, "isotope": "67Zn", "quadrupole_coupling_size_MHz": 19.1, "highest_NQR_line_MHz": 5.73}, "Cl1": {"Vzz_1e21_V_per_m2": 12.0, "asymmetry": 0.0, "Vzz_axis": "along c (towards a neighbouring Zn)", "isotope": "35Cl", "quadrupole_coupling_size_MHz": 23.6, "highest_NQR_line_MHz": 11.8}, "Cl2": {"Vzz_1e21_V_per_m2": 9.77, "asymmetry": 0.68, "Vzz_axis": "towards a neighbouring Zn", "isotope": "35Cl", "quadrupole_coupling_size_MHz": 19.3, "highest_NQR_line_MHz": 10.4}}}, "structure": {"cell": {"a": 6.581, "c": 32.316}, "sites": [["Cs", "3a", 0, 0, 0], ["Tl", "6c", 0, 0, 0.1907], ["Zn", "6c", 0, 0, 0.4269], ["Cl", "3b", 0, 0, 0.5], ["Cl", "18f", -0.005, 0.3436, 0.079]], "relaxed_in": "r²SCAN+rVV10", "starting_structure": "a calculated one from the Alexandria database"}, "ground_state": {"method": "r²SCAN+rVV10", "program": "dft", "energy_above_hull_meV_per_atom": 83, "magnetic_order": "none"}, "notes_on_the_results": {"notes": ["By Löwdin's projections, Cl1's p orbital along the axis of Vzz holds 1.82 electrons, and the two across it 1.92 each on average; Cl2's p orbital along the axis of Vzz holds 1.78 electrons, and the two across it 1.89 each on average. These counts move charge from anions to cations, so they compare only between sites with like neighbours, and to about 0.03 electron. In our tests an imbalance of under 0.2 electron followed the gradient poorly."]}, "run_times": {"this_property": ["r²SCAN+rVV10 single point with electric field gradients (12 atoms, 108 k-points): 76 s on 4 vCPUs (Intel Xeon).", "r²SCAN+rVV10 single point (12 atoms, 108 k-points): 71 s on 4 vCPUs (Intel Xeon).", "Together these used 9.8 vCPU-minutes."]}}